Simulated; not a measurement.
{"material": "Pm-3m NiAl(110) on Pm-3m LaSn₃(110)", "family": "joints between two conductors", "design": {"substrate": "LaSn3", "film": "NiAl", "fit": 1}, "method": "One abrupt interface between two stoichiometric slabs in vacuum, at 0 K, with the film strained to the substrate. Indices are on the axes of each space group's standard setting. Each crystal was relaxed beforehand in r²SCAN+rVV10 in VASP. The learned potential PET-MAD ranked its faces and endings, and with D3 chose the arrangement, and but for magnetic metals and some other magnets set the film's thinning and inner displacements and each slab's far face, which DFT holds as they are. r²SCAN+rVV10 in our DFT code (PAW, 480 eV, dipole correction) relaxed up to 6 Å on each side of the interface, and the same atoms of each slab alone, for up to three pairs of endings. The values are those of the pair with the highest work of separation less the cost of its two cuts, which is the potential's less what the bare slabs gain in DFT.", "check_against_measurements": {"summary": "The works were compared with published values for 30 pairs. The 6 pairs of solid elements, whose values rest on estimated surface energies, were 0.27 J/m² off (root mean square), but the 24 of a metal on a carbide, nitride or boride, mostly measured as liquid drops and then raised by 28% (the median by which the solid metals' calculated surface energies exceed their liquids' measured surface tensions), were 1.3 J/m² too high on average, and their differences hardly beat predicting none (1.15 against 1.26 J/m²). The work functions of 41 faces, nearly all of elements, were 0.31 eV off, and 0.11 eV too low on average. Works between other compounds, and the distance, are unchecked. About a fifth of the library was added after this comparison: most of its magnets, ordered alloys and semimetals, every crystal of over 24 atoms, and those with Pr, Nd or a noble gas.", "properties": {"work of separation": {"bar": "missed, with an error in a change of 1.18 J/m², against a bar of 0.45 and 1.44 for predicting no change", "least_change_taken_as_resolved": "1.45 J/m²"}, "contact potential": {"bar": "missed, with an error in a change of 0.41 eV, against a bar of 0.30 and 0.82 for predicting no change", "least_change_taken_as_resolved": "0.45 eV"}}}, "warnings": ["Nothing tests how far the two crystals would react in time, or whether this interface could be grown. Other faces, endings or oxygen contents can give very different values."], "substrate": {"formula": "LaSn3", "space_group": "Pm-3m", "lattice_lengths_A": [4.781, 4.781, 4.781], "face": "(110)", "cells_in_the_ending": 1, "outer_planes_before_relaxing": "LaSn, Sn₂ at 1.7 Å", "on_the_relaxed_bare_face": "each element's outermost atom lies at a depth of 0.0 Å for Sn and 0.3 Å for La", "bare_work_function_eV": 3.34}, "film": {"formula": "NiAl", "space_group": "Pm-3m", "lattice_lengths_A": [2.857, 2.857, 2.857], "face": "(110)", "cells_in_the_ending": 1, "outer_planes_before_relaxing": "NiAl, NiAl at 2.0 Å", "on_the_relaxed_bare_face": "each element's outermost atom lies at a depth of 0.0 Å for Al and 0.3 Å for Ni", "note": "The lattice lengths are the unstrained crystal's, and the bare levels the strained film's.", "bare_work_function_eV": 4.83}, "fit": "3 cells of NiAl(110) on 1 of LaSn₃(110), with [1-11] along [001], in 32.3 Å² and 52 atoms; the film is strained by −3.4% and −3.4% in the plane and +2.0% along its normal", "values": {"work_of_separation_J_per_m2": 1.66, "shortest_distance_across_A": 2.66, "contact_potential_eV": 1.49}, "standard_errors": {"work_of_separation_J_per_m2": 0.02, "contact_potential_eV": 0.44, "shortest_distance_across_A": 0.04}, "definitions": {"work_of_separation_J_per_m2": "The energy to part the interface into two relaxed slabs, with the film still strained.", "shortest_distance_across_A": "The shortest distance between an atom of the substrate and one of the film.", "contact_potential_eV": "The film's work function less the substrate's, on the bare faces that join.", "standard_errors": "Rough allowances for tied endings, a field in a slab, charge in r²SCAN's bands or a semimetal's gap on the k-mesh. They aren't statistical, and leave out the method's own error."}, "search": ["the learned potential PET-MAD, with D3's dispersion, relaxed 30 placings of 3 pairs of endings, and has a work of separation of 1.72 J/m² for this one", "LaSn₃ ends, before relaxing and in one cell of its face, in LaSn, Sn₂ at 1.7 Å", "NiAl ends, before relaxing and in one cell of its face, in NiAl, NiAl at 2.0 Å"], "other_endings": ["in the same DFT with LaSn₃ ending in Sn, LaSn at 1.7 Å (the cut goes through a plane of Sn₂, and leaves it partly filled, with Sn), which ranks 0.01 J/m² behind: contact potential +0.68 eV and work of separation 1.68 J/m², with a bare work function of 4.15 eV for LaSn₃ and Ni–Sn nearest across (its joined cell's furthest atom, of Sn, moved 1.00 Å)", "in the same DFT with LaSn₃ ending in Sn₂, LaSn at 1.7 Å, which ranks 0.05 J/m² behind: contact potential +0.61 eV and work of separation 1.62 J/m², with a bare work function of 4.22 eV for LaSn₃ and Ni–Sn nearest across (its joined cell's furthest atom, of Sn, moved 0.48 Å)", "another pair of endings ties with the first, in this ranking or in the potential's alone, so its values could have come first"], "bonding": "shortest distance across 2.66 Å (Ni–Sn, the film's atom first); contacts within 1.17 times their covalent radii and 0.7 Å of both atoms' shortest: Ni–Sn 6.2 per nm² at 2.66–2.67 Å, Al–La 3.1 per nm² at 2.92 Å, Al–Sn 6.2 per nm² at 2.97–2.98 Å", "structure": {"cell_A": [[4.781, 0.0, 0.0], [0.0, 6.762, 0.0], [0.0, 0.0, 38.4]], "symbols": "Sn Sn La Sn Sn Sn La Sn Sn Sn La Sn Sn Sn La Sn Ni Al Ni Al Ni Al Ni Al Ni Al Ni Al Ni Al Ni Al Ni Al Ni Al Ni Al Ni Al Ni Al Ni Al Ni Al Ni Al Ni Al Ni Al", "substrate_atoms": 16, "positions_from_the_learned_potential_A": [[2.38, 1.44, 7.03], [2.39, 5.32, 7.05], [4.78, 3.38, 8.57], [4.78, 6.76, 8.44], [2.39, 5.03, 10.25], [2.39, 1.72, 10.25], [0.0, 0.0, 11.88], [0.0, 3.38, 11.88], [2.39, 1.69, 13.57], [2.39, 5.07, 13.57], [4.78, 3.38, 15.21], [4.77, 6.76, 15.15], [2.4, 5.01, 16.85], [2.38, 1.75, 16.86], [0.0, 0.0, 18.31], [4.77, 3.38, 18.69], [0.78, 1.13, 31.18], [4.76, 3.38, 31.37], [3.97, 2.26, 29.18], [1.58, 2.26, 29.22], [0.78, 1.13, 27.17], [4.76, 3.38, 27.16], [3.98, 2.26, 25.11], [1.59, 2.27, 25.12], [0.8, 1.16, 23.13], [4.76, 3.38, 23.02], [3.98, 2.25, 20.97], [1.6, 2.22, 20.91], [2.37, 3.38, 31.18], [1.58, 5.64, 31.37], [0.78, 4.51, 29.18], [3.17, 4.51, 29.22], [2.37, 3.38, 27.17], [1.58, 5.64, 27.16], [0.76, 4.51, 25.1], [3.16, 4.5, 25.12], [2.37, 3.38, 23.01], [1.57, 5.63, 23.07], [0.77, 4.52, 20.97], [3.14, 4.55, 20.9], [3.97, 5.64, 31.18], [3.17, 1.13, 31.37], [2.37, 0.0, 29.18], [4.76, 0.0, 29.22], [3.97, 5.64, 27.17], [3.17, 1.13, 27.16], [2.37, 0.0, 25.12], [4.76, 0.0, 25.13], [3.95, 5.61, 23.13], [3.17, 1.14, 23.07], [2.37, 0.01, 21.07], [4.76, 0.01, 21.23]], "relaxed_positions_A": [[2.38, 1.44, 7.03], [2.39, 5.32, 7.05], [4.78, 3.38, 8.57], [4.78, 6.76, 8.44], [2.39, 5.03, 10.25], [2.39, 1.72, 10.25], [0.0, 0.0, 11.88], [0.0, 3.38, 11.88], [2.39, 1.69, 13.57], [2.39, 5.07, 13.57], [4.78, 3.38, 15.25], [4.78, 6.76, 15.16], [2.39, 4.98, 16.95], [2.39, 1.78, 16.95], [0.0, 0.0, 18.35], [4.77, 3.38, 18.73], [0.78, 1.13, 31.25], [4.76, 3.39, 31.44], [3.96, 2.26, 29.25], [1.57, 2.26, 29.29], [0.78, 1.13, 27.24], [4.76, 3.38, 27.23], [3.98, 2.26, 25.16], [1.59, 2.27, 25.17], [0.81, 1.17, 23.16], [4.76, 3.38, 23.06], [3.99, 2.26, 21.02], [1.61, 2.22, 20.93], [2.37, 3.39, 31.25], [1.57, 5.64, 31.44], [0.78, 4.51, 29.25], [3.17, 4.51, 29.29], [2.37, 3.38, 27.24], [1.57, 5.64, 27.23], [0.76, 4.51, 25.16], [3.15, 4.5, 25.17], [2.37, 3.38, 23.04], [1.57, 5.63, 23.11], [0.76, 4.51, 21.02], [3.13, 4.55, 20.92], [3.97, 5.64, 31.25], [3.17, 1.13, 31.44], [2.37, 0.0, 29.25], [4.76, 0.0, 29.29], [3.97, 5.64, 27.24], [3.17, 1.13, 27.23], [2.37, 0.0, 25.18], [4.76, 0.0, 25.18], [3.93, 5.6, 23.16], [3.18, 1.14, 23.11], [2.37, 0.0, 21.11], [4.76, 0.0, 21.27]], "largest_force_eV_per_A": 0.017}, "run_times": ["structure search with the learned potential PET-MAD and D3 (52 atoms): 158 s on 16 vCPUs (AMD EPYC).", "r²SCAN+rVV10 relaxation of a slab in our DFT code, 7 runs (16 to 52 atoms): 40 to 310 s each on 16 vCPUs (AMD EPYC, Intel Xeon).", "r²SCAN+rVV10 single point of a slab in our DFT code, 7 runs (16 to 52 atoms): 21 to 220 s each on 16 vCPUs (AMD EPYC, Intel Xeon)."]}